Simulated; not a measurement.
{"formula": "Ca3Si2O7", "space_group": "P2_1/c", "property": "core-level binding energy in X-ray photoemission", "of": {"line": "Ca 2p3/2"}, "method": {"name": "HSE06 without the valence electrons' spin–orbit coupling, with a core electron taken out of one atom in a supercell of 96 atoms, and the valence electrons relaxed (ΔSCF)", "program": "dft", "known_error": "In our tests without moments, this calculation in HSE06 missed 25 measured lines of B to Ti by 0.45 eV on average, mostly on the low side."}, "notes": ["The hole leaves the supercell charged. The DFT code adds 0.68 eV for its periodic images, with the electrons' permittivity of 2.8 that it gives in r²SCAN.", "Counted from the valence band's top, an energy tells as much of that top as of the atom's charge, and a spectrum that is counted from the Fermi level would lie higher.", "The sites of Ca are numbered as the structure lists them, and a value without a site is the mean over its atoms.", "The energies are the calculation's own, with no measured line to set their scale. In the supercell, the DFT code's search for a lower state of the electrons was off. Satellites, vibrations and surfaces are left out.", "The remaining notes are on the crystal's structure and ground state.", "The gap in r²SCAN is typically 20 to 30% too narrow, by our tests."], "structure": {"cell": {"a": 7.858, "b": 8.89, "c": 10.559, "beta": 119.5}, "sites": [["Ca", "4e", 0.2094, 0.0751, 0.1684], ["Ca", "4e", 0.2849, 0.093, 0.8412], ["Ca", "4e", 0.2896, 0.5587, 0.0089], ["Si", "4e", 0.016, 0.2155, 0.4102], ["Si", "4e", 0.4325, 0.734, 0.296], ["O", "4e", 0.0266, 0.1036, 0.9015], ["O", "4e", 0.0671, 0.1629, 0.5729], ["O", "4e", 0.1567, 0.1415, 0.3568], ["O", "4e", 0.21, 0.6543, 0.2029], ["O", "4e", 0.4214, 0.602, 0.8571], ["O", "4e", 0.451, 0.1021, 0.089], ["O", "4e", 0.4924, 0.2392, 0.3217]], "relaxed_in": "r²SCAN", "starting_structure": "a measured one from the Crystallography Open Database"}, "values": {"binding_energy_from_the_valence_band_top_eV": 342.99, "binding_energy_from_the_valence_band_top_by_site_eV": {"Ca1": 342.58, "Ca2": 343.02, "Ca3": 343.37}, "counted_from": "the valence band's top"}, "ground_state": {"method": "r²SCAN", "program": "dft", "energy_above_hull_meV_per_atom": 5, "magnetic_order": "none"}, "notes_on_the_results": {"notes": ["The same calculation in plain r²SCAN gives a mean of 346.25 eV. Part of that difference is the core's own, and alike in all of the element's crystals."]}, "run_times": {"this_property": ["HSE06 single point (48 atoms, 8 k-points): 73 s on 16 vCPUs (Intel Xeon).", "r²SCAN DFPT permittivity and Born charges with their ground state (48 atoms, 16 k-points, further k-points of its own for the field's response): 93 s on 16 vCPUs (AMD EPYC).", "pydefect, image-charge correction: 1 s on 4 vCPUs (Intel Xeon).", "HSE06 ΔSCF core-level binding energy from a ground state and a spin-polarised core-hole run, 3 runs (96 atoms, 4 k-points): 36 to 51 min each on 32 vCPUs (AMD EPYC), summing to 2.2 h.", "r²SCAN single point (48 atoms, 8 k-points): 26 s on 4 vCPUs (Intel Xeon).", "r²SCAN ΔSCF core-level binding energy from a ground state and a spin-polarised core-hole run, 3 runs (96 atoms, 4 k-points): 75 s to 2.0 min each on 16 vCPUs, summing to 4.5 min.", "Together these used 72 vCPU-hours."]}}